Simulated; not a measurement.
{"formula": "CaNi4As2", "space_group": "P4_2/mnm", "property": "orbital make-up of the electronic states", "method": {"name": "r²SCAN, with Löwdin's projections of the states", "program": "our DFT code", "known_error": "In our tests on 61 crystals, our DFT code and VASP agreed within 0.05 eV on a centre and 1 point on a share nine times in ten, but another choice of orbitals often changes a share by 10 to 60% of itself, and typically moves a centre by 0.1 eV, or by 0.3 for an early metal's d and 0.7 for a metal's p."}, "notes": ["Our DFT code projects the states on free atoms' orbitals, made orthogonal by Löwdin's method, and our own script averages over energy, so counts and shares are approximate.", "A shell's centre is the mean energy of the middle 80% of its filled states, over all its element's atoms, and its marks are the means around their 10% and 90% points. Its count includes its share of the bonds, so a formally empty shell has one too.", "Energies are from the Fermi level, and states are counted down to −12 eV, or −17 for As 4s and As 4p. A shell may have gaps between its marks, so its centre is a mean and needn't be a level. Weight in a distant band can pull a mark far out, and the centre too.", "Densities of states are of both spins, and are converged to about 5%, except beside narrow peaks and in dips. Those at the Fermi level are averaged over about 0.1 eV, so beside a steep edge they take in its tail.", "The rest of the states lies in shells that aren't named, such as most elements' outer s, or in no orbital, as between the atoms. Most metals' empty p shells aren't projected on, so their neighbours' counts and shares take in part of that weight.", "The empty d shell of Ca is projected on for the shares, and not for the counts.", "The d shell of Ca is wide enough to take in part of the neighbours' states, so its weight at the Fermi level can be too high."], "values": {"filled_shells": {"Ni 3d": {"electrons_per_atom": 8.9, "centre_eV": -1.94, "lower_mark_eV": -3.8, "upper_mark_eV": -0.7}, "As 4s": {"electrons_per_atom": 1.7, "centre_eV": -12.24, "lower_mark_eV": -12.9, "upper_mark_eV": -7.9}, "As 4p": {"electrons_per_atom": 4.1, "centre_eV": -4.51, "lower_mark_eV": -6.5, "upper_mark_eV": -1.4}}, "states_at_the_fermi_level_per_eV_per_atom": 0.7, "mean_states_per_eV_per_atom_in_ranges_from_the_fermi_level": {"−1.5 to 0 eV": 1.33, "−0.3 to 0 eV": 0.81, "0 to 0.3 eV": 0.65, "0 to 1.5 eV": 0.4}, "shares_at_the_fermi_level_percent": {"Ni 3d": 68, "As 4p": 19, "Ca 3d": 7, "As 4s": 1, "the rest": 5}, "states_at_the_fermi_level_per_eV_per_atom_of_its_element": {"Ca 3d": 0.33, "Ni 3d": 0.84, "As 4s": 0.026, "As 4p": 0.47}}, "structure": {"cell": {"a": 7.294, "c": 3.669}, "sites": [["Ca", "2a", 0, 0, 0], ["Ni", "8i", 0.1567, 0.5828, 0], ["As", "4f", 0.2783, 0.2783, 0]], "relaxed_in": "r²SCAN", "starting_structure": "a calculated one, made by putting other elements into a structure from the Materials Project or the Crystallography Open Database and relaxing it with the learned potential PET-OMat"}, "ground_state": {"method": "r²SCAN", "program": "our DFT code", "energy_above_hull_meV_per_atom": 16, "magnetic_order": "none"}, "notes_on_the_results": {"notes": ["Within 1.5 eV of the Fermi level the density of states, per eV and atom and averaged over about 0.1 eV, is highest (2.34) at −1.20 eV. It stays above half of that from −2.78 to −0.88 eV, which reaches beyond those 1.5 eV. Within 1.5 eV of the Fermi level it is lowest (0.17) at +1.05 eV."]}, "run_times": {"this_property": ["Our DFT code, r²SCAN single point with density of states, 2 runs (14 atoms, 250 k-points, 1,458-point k-mesh for the density of states): 18 to 20 s each on 16 vCPUs (AMD EPYC).", "Of these, the runs added for the analysis of the shells (methods run: r²SCAN) used 5.3 vCPU-minutes.", "Of these, the runs added for the analysis of the Fermi level (methods run: r²SCAN) used 4.8 vCPU-minutes.", "A calculation may also rest on runs that weren't added for it."]}}